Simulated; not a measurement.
{"material": "amorphous Ga₂₆Ge₁₂Te₆₂", "nominal_atomic_percent": {"Ga": 26.0, "Ge": 12.0, "Te": 62.0}, "how_its_cells_were_made": "A learned potential (a NEP) cooled 6 melts of about 100 atoms (starting temperature 1200 K) at 0.7 K/ps, under 0.3 GPa, and another, PET-MAD, annealed them. VASP, in r²SCAN+rVV10 without spin, then relaxed each glass's atoms and volume at 0 K. The melts were cooled under a load, which was chosen to bring six trial glasses near their measured densities. So fast a quench leaves more disorder than a real glass has, and the composition may really crystallise or unmix.", "cell": "Number 2 of 6. One cell's values scatter about the glass's.", "atoms_in_the_cell": {"Ga": 26, "Ge": 12, "Te": 62}, "structure": {"method": "A learned potential's quench, last relaxed in r²SCAN+rVV10 by our DFT code.", "cubic_cell_side_angstrom": 14.864, "positions_angstrom": {"Ga": [[3.22, 13.61, 10.5], [11.08, 1.82, 13.5], [7.78, 3.63, 13.85], [4.66, 1.24, 3.71], [6.78, 5.42, 7.88], [0.39, 0.7, 9.96], [11.85, 0.02, 1.89], [5.4, 12.06, 7.63], [4.81, 6.02, 14.62], [12.28, 8.27, 9.7], [4.0, 13.64, 0.59], [8.33, 7.59, 0.86], [2.04, 0.42, 13.52], [8.97, 3.16, 10.31], [2.63, 7.34, 4.99], [10.98, 12.37, 3.82], [14.28, 2.59, 14.75], [14.59, 7.24, 7.05], [5.54, 4.74, 4.32], [8.58, 10.86, 10.67], [0.24, 9.52, 14.35], [3.65, 0.03, 7.51], [9.33, 8.69, 4.61], [12.24, 3.97, 2.11], [6.9, 6.14, 11.86], [10.57, 9.63, 13.04]], "Ge": [[2.52, 6.55, 0.79], [12.62, 0.74, 6.26], [3.06, 10.52, 2.07], [2.2, 4.48, 2.28], [0.97, 7.94, 11.03], [4.01, 11.95, 3.91], [10.33, 11.24, 7.39], [5.59, 4.97, 1.88], [2.99, 5.67, 8.52], [12.17, 10.66, 1.04], [8.52, 14.85, 11.6], [9.87, 3.33, 5.76]], "Te": [[4.72, 3.82, 7.92], [2.42, 0.83, 5.23], [7.68, 9.34, 2.67], [1.34, 3.0, 13.0], [12.19, 4.15, 14.26], [5.56, 13.8, 2.78], [0.9, 13.59, 11.82], [5.47, 13.02, 11.66], [13.15, 13.9, 4.05], [6.63, 2.45, 4.84], [10.93, 1.44, 10.87], [6.87, 1.73, 10.42], [0.64, 4.91, 7.83], [6.71, 6.66, 5.56], [2.86, 6.16, 11.06], [10.25, 12.77, 1.33], [14.85, 2.96, 2.44], [10.89, 8.1, 0.27], [8.18, 4.83, 1.32], [11.67, 9.88, 4.13], [8.61, 1.14, 14.24], [9.26, 4.62, 8.16], [0.05, 6.96, 0.19], [4.35, 11.15, 14.78], [12.81, 10.72, 6.69], [2.15, 9.67, 12.61], [9.29, 5.05, 12.19], [6.38, 7.26, 9.64], [0.95, 9.14, 8.62], [6.45, 7.97, 13.8], [1.64, 14.6, 1.12], [9.71, 6.06, 4.38], [4.07, 2.71, 1.46], [1.78, 13.05, 4.64], [10.59, 2.08, 2.81], [0.48, 10.83, 1.78], [2.89, 4.64, 4.84], [0.31, 8.28, 4.73], [12.46, 3.3, 6.61], [5.36, 4.12, 12.8], [2.99, 1.32, 9.74], [9.86, 8.49, 10.77], [4.71, 0.41, 13.52], [12.06, 7.02, 7.44], [8.59, 11.31, 13.23], [9.17, 12.96, 5.66], [6.17, 14.49, 7.17], [14.26, 14.34, 7.86], [13.5, 10.63, 9.59], [12.94, 10.88, 13.34], [10.07, 0.49, 6.85], [2.79, 12.45, 8.18], [5.54, 10.56, 5.47], [13.08, 0.23, 14.41], [3.68, 7.94, 7.34], [3.89, 8.04, 2.67], [10.18, 12.58, 9.57], [8.68, 9.27, 7.1], [12.39, 6.11, 3.48], [13.51, 6.92, 11.56], [6.04, 10.75, 9.84], [14.15, 2.75, 11.13]]}}, "density": {"method": "The volume that VASP's r²SCAN+rVV10 gave after the learned potential's quench.", "known_error": "It was about 4% under the measured density in 32 chalcogenide glasses and films.", "g_per_cm3": 5.36}, "thermal_conductivity": {"method": "Calculated by the harmonic theory of Allen and Feldman, in r²SCAN+rVV10 without spin, by our plane-wave PAW DFT code. That relaxed the cell's atoms again at its volume, to 0.003 eV/Å, and found its force constants by perturbation theory, at 420 eV and Γ. They were interpolated to 4×4×4 wavevectors, with the long-ranged forces of the Born charges. A mode's diffusivity sums its couplings to the others by the heat flux, and we gave that sum's delta function a Gaussian's standard deviation of 0.35 meV, which is four spacings of the lower half of the modes. The modes have Bose–Einstein statistics, and the structure is frozen at every temperature. Anharmonicity, the long free paths of sound waves, any electrons' heat and a film's interfaces are left out.", "known_error": "It usually reads low, and it failed its check on changes. For about 35 chalcogenide glasses and films at room temperature, it gave a median of about 0.75 of the measured value, and 0.6 to 1.15 for eight in ten. Most bulk selenides read about 0.7, as did Ge₂Sb₂Te₅, the best-measured film, while one laboratory's films and two Te-rich glasses mostly read high. It followed the changes among bulk Ge–Ga–Se glasses, but among like tellurides it did worse than assuming none. Other temperatures are unchecked, and many such glasses soften or crystallise below 600 K.", "at_300_k_w_per_m_k": 0.151, "along_x_y_and_z_at_300_k_w_per_m_k": [0.134, 0.134, 0.184], "by_temperature_w_per_m_k": {"100 K": 0.138, "150 K": 0.145, "200 K": 0.148, "250 K": 0.15, "300 K": 0.151, "400 K": 0.151, "500 K": 0.152, "600 K": 0.152}}, "dielectric_response": {"method": "Perturbation theory in r²SCAN+rVV10 by our DFT code, on one shifted k-point, with the ions' part from the harmonic modes at Γ. One soft mode can dominate that part in a cell.", "known_error": "These weren't checked against measurements, and defect levels in a quenched cell's gap can inflate them. In 99 chalcogenide cells the electronic constant was a median 6% above that of a method in VASP, and the static one 9%. In this cell, the program warned that the k-points may be too few for this response.", "electronic_dielectric_constant": 11.9, "static_dielectric_constant": 18.8, "mean_born_charges_e": {"Ga": 2.28, "Ge": 1.86, "Te": -1.32}}, "run_times": ["r²SCAN+rVV10 relaxation, perturbation theory with a field and Allen–Feldman sums in our DFT code (100 atoms): 4,350 s on 16 vCPUs (AMD EPYC)."]}